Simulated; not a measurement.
{"formula": "LaSbS", "space_group": "P4/nmm", "property": "surface energy and work function", "of": {"face": "(1 0 0)", "termination": "LaSbS, with LaSbS at 2.09 Å beneath it as cut"}, "method": {"name": "r²SCAN+rVV10 on a slab", "program": "dft", "known_error": "In our r²SCAN tests, work functions were 0.2 eV too low on average and up to 0.7 (37 faces of 16 crystals), and five elements' mean surface energies within 21% of measurement; compounds' are untested."}, "notes": ["The surface stress is rough: in our test on one face of a metal, it went from 0.8 to 1.9 N/m with the mesh and the thickness.", "The cut breaks 10.6 La–S (3.01 Å), 5.3 La–Sb (3.47 Å) and 5.3 Sb–Sb (2.95 Å) bonds per nm², for the two new faces together.", "The slab is bare and stoichiometric. A learned potential (PET-OMat) chose its cut and starting positions, from which r²SCAN+rVV10 relaxed it. A reconstruction may have been missed, and no other thickness was tried.", "The values leave out spin–orbit coupling."], "caution": "Some of these results are doubtful; see the notes after them.", "structure": {"origin_choice": 2, "cell": {"a": 4.179, "c": 9.033}, "sites": [["La", "2c", 0.25, 0.25, 0.3067], ["Sb", "2a", 0.75, 0.25, 0], ["S", "2c", 0.25, 0.25, 0.6287]], "relaxed_in": "r²SCAN+rVV10", "starting_structure": "a calculated one from the Open Quantum Materials Database", "slab": {"atoms": 24, "thickness_A": 16.7, "surface_cell": {"a": 4.18, "b": 9.03, "gamma": 90.0}}}, "values": {"surface_energy_J_per_m2": 0.95, "work_function_eV": null, "tensile_surface_stress_averaged_over_directions_N_per_m": -0.1, "outer_atoms_move_out_from_slab_middle_A": {"La": -0.33, "Sb": 0.18, "S": -0.17}}, "ground_state": {"method": "r²SCAN+rVV10", "program": "dft", "energy_above_hull_meV_per_atom": 0, "magnetic_order": "none"}, "notes_on_the_results": {"notes": ["The crystal has next to no gap, but the slab has one of 0.52 eV, and its Fermi level is taken at the middle of that. So its levels are unreliable, and aren't given as values.", "Another cut of this face gives 1.02 J/m²."]}, "run_times": {"this_property": ["The learned potential PET-OMat, first guess at the structure, which DFT may not use (6 atoms): 11 s on 4 vCPUs (AMD EPYC).", "The learned potential PET-OMat, screening and relaxations of candidate slabs, 3 runs (at most 112 atoms): from 35 s (1 face) to 1.9 min (13 faces) on 16 vCPUs (AMD EPYC), summing to 3.1 min.", "r²SCAN+rVV10 relaxation in a fixed cell, 4 runs (cell with vacuum): from 7 s (12 atoms, 81 k-points, 4 steps) to 4.0 min (48 atoms, 20 k-points, 6 steps) on 16 vCPUs, summing to 5.9 min.", "r²SCAN+rVV10 single point, 6 runs: from 6 s (12 atoms, 169 k-points, cell with vacuum) to 3.0 min (48 atoms, 42 k-points, cell with vacuum) on 16 vCPUs, summing to 5.3 min.", "r²SCAN+rVV10 single point, 2 runs (6 atoms): 27 s (1,352 k-points) and 44 s (1,248 k-points) on 4 vCPUs (Intel Xeon).", "r²SCAN+rVV10 single point with band energies, 2 runs (24 atoms, 78 k-points, bands at 21 k-points, cell with vacuum): 98 s to 2.5 min each on 16 vCPUs (Intel Xeon).", "Together these used 5.0 vCPU-hours.", "These runs were for 4 cuts of its faces together."]}}